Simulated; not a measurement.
{"formula": "BaZnP2O7", "space_group": "P-1", "property": "permittivity and refractive index", "units": {}, "notes": ["The starting structure is a measured one from the Crystallography Open Database, with 22 atoms in the primitive cell.", "A method without structure_from relaxed the crystal itself. Its time sums all of its runs on this crystal, with any search of magnetic orders. A method with structure_from starts from that ground state, whose runs its time leaves out, and so does one with relaxed_again_from, which then relaxes the crystal by its own method. Runs on elements and free atoms, which many crystals share, are mostly left out too. Machines differ, so like runs' times can differ severalfold. K-points are counted before symmetry."], "notes_on_several_methods": [{"methods": ["B3LYP", "HSE06", "HSE06+D3", "HSEsol", "PBE0", "r²SCAN0", "r²SCANh"], "note": "The force constants come from a coarser k-mesh than usual, and are corrected by the change that r²SCAN shows between the two."}], "calculated": {"the local density approximation": [{"method": "LDA", "program": "dft", "structure_from": "LDA", "calculation": "the dielectric response", "qualified_as": {"refractive index": "of the electrons alone, at long wavelengths", "birefringence": "of the electrons alone, at long wavelengths; in size"}, "values": {"static permittivity": 9.07, "electronic permittivity": 3.1, "refractive index": 1.76, "birefringence": 0.0509}, "details": {"static permittivity": "a mean over directions, with 10.3 along a, 8.72 across it in the plane of a and b, and 8.24 normal to that of the calculated P-1 cell", "electronic permittivity": "a mean over directions, with 3.15 along a, 3 across it in the plane of a and b, and 3.15 normal to that of the calculated P-1 cell", "refractive index": "a mean over directions, with 1.78 along a, 1.73 across it in the plane of a and b, and 1.78 normal to that of the calculated P-1 cell"}, "vCPU_hours": 0.2, "longest_run": "LDA DFPT Γ-point phonons, permittivity and Born charges with their ground state (22 atoms, 36 k-points, further k-points of its own for the field's response): 46 s on 16 vCPUs (Intel Xeon)"}], "GGAs": [{"method": "BLYP", "program": "dft", "structure_from": "BLYP", "calculation": "the dielectric response", "qualified_as": {"refractive index": "of the electrons alone, at long wavelengths", "birefringence": "of the electrons alone, at long wavelengths; in size"}, "values": {"static permittivity": 10.0, "electronic permittivity": 2.82, "refractive index": 1.68, "birefringence": 0.0638}, "details": {"static permittivity": "a mean over directions, with 11.1 along a, 10.3 across it in the plane of a and b, and 8.71 normal to that of the calculated P-1 cell", "electronic permittivity": "a mean over directions, with 2.87 along a, 2.73 across it in the plane of a and b, and 2.88 normal to that of the calculated P-1 cell", "refractive index": "a mean over directions, with 1.69 along a, 1.65 across it in the plane of a and b, and 1.7 normal to that of the calculated P-1 cell"}, "vCPU_hours": 0.16, "longest_run": "BLYP DFPT Γ-point phonons, permittivity and Born charges with their ground state (22 atoms, 36 k-points, further k-points of its own for the field's response): 36 s on 16 vCPUs (AMD EPYC)"}, {"method": "PBE", "program": "dft", "structure_from": "PBE", "calculation": "the dielectric response", "qualified_as": {"refractive index": "of the electrons alone, at long wavelengths", "birefringence": "of the electrons alone, at long wavelengths; in size"}, "values": {"static permittivity": 10.1, "electronic permittivity": 2.94, "refractive index": 1.71, "birefringence": 0.0665}, "details": {"static permittivity": "a mean over directions, with 11.5 along a, 9.73 across it in the plane of a and b, and 9.23 normal to that of the calculated P-1 cell", "electronic permittivity": "a mean over directions, with 3 along a, 2.82 across it in the plane of a and b, and 3 normal to that of the calculated P-1 cell", "refractive index": "a mean over directions, with 1.73 along a, 1.68 across it in the plane of a and b, and 1.73 normal to that of the calculated P-1 cell"}, "vCPU_hours": 1.3, "longest_run": "PBE DFPT Γ-point phonons, permittivity and Born charges with their ground state (22 atoms, 36 k-points): 4.8 min on 16 vCPUs (Intel Xeon)"}, {"method": "PBEsol", "program": "dft", "structure_from": "PBEsol", "calculation": "the dielectric response", "qualified_as": {"refractive index": "of the electrons alone, at long wavelengths", "birefringence": "of the electrons alone, at long wavelengths; in size"}, "values": {"static permittivity": 9.44, "electronic permittivity": 3.05, "refractive index": 1.75, "birefringence": 0.0594}, "details": {"static permittivity": "a mean over directions, with 10.7 along a, 9 across it in the plane of a and b, and 8.65 normal to that of the calculated P-1 cell", "electronic permittivity": "a mean over directions, with 3.11 along a, 2.94 across it in the plane of a and b, and 3.11 normal to that of the calculated P-1 cell", "refractive index": "a mean over directions, with 1.76 along a, 1.71 across it in the plane of a and b, and 1.76 normal to that of the calculated P-1 cell"}, "vCPU_hours": 0.21, "longest_run": "PBEsol DFPT Γ-point phonons, permittivity and Born charges with their ground state (22 atoms, 36 k-points, further k-points of its own for the field's response): 48 s on 16 vCPUs (Intel Xeon)"}, {"method": "revPBE", "program": "dft", "structure_from": "revPBE", "calculation": "the dielectric response", "qualified_as": {"refractive index": "of the electrons alone, at long wavelengths", "birefringence": "of the electrons alone, at long wavelengths; in size"}, "values": {"static permittivity": 11.2, "electronic permittivity": 2.8, "refractive index": 1.67, "birefringence": 0.073}, "details": {"static permittivity": "a mean over directions, with 11.6 along a, 12.6 across it in the plane of a and b, and 9.31 normal to that of the calculated P-1 cell", "electronic permittivity": "a mean over directions, with 2.85 along a, 2.69 across it in the plane of a and b, and 2.86 normal to that of the calculated P-1 cell", "refractive index": "a mean over directions, with 1.69 along a, 1.64 across it in the plane of a and b, and 1.69 normal to that of the calculated P-1 cell"}, "vCPU_hours": 0.24, "longest_run": "revPBE DFPT Γ-point phonons, permittivity and Born charges with their ground state (22 atoms, 36 k-points, further k-points of its own for the field's response): 54 s on 16 vCPUs (AMD EPYC)"}, {"method": "RPBE", "program": "dft", "structure_from": "RPBE", "calculation": "the dielectric response", "qualified_as": {"refractive index": "of the electrons alone, at long wavelengths", "birefringence": "of the electrons alone, at long wavelengths; in size"}, "values": {"static permittivity": 11.2, "electronic permittivity": 2.76, "refractive index": 1.66, "birefringence": 0.0751}, "details": {"static permittivity": "a mean over directions, with 11.5 along a, 12.5 across it in the plane of a and b, and 9.46 normal to that of the calculated P-1 cell", "electronic permittivity": "a mean over directions, with 2.81 along a, 2.65 across it in the plane of a and b, and 2.81 normal to that of the calculated P-1 cell", "refractive index": "a mean over directions, with 1.68 along a, 1.63 across it in the plane of a and b, and 1.68 normal to that of the calculated P-1 cell"}, "vCPU_hours": 0.35, "longest_run": "RPBE DFPT Γ-point phonons, permittivity and Born charges with their ground state (22 atoms, 36 k-points, further k-points of its own for the field's response): 79 s on 16 vCPUs (Intel Xeon)"}], "GGAs with dispersion forces": [{"method": "PBE+D3", "program": "dft", "structure_from": "PBE+D3", "calculation": "the dielectric response", "qualified_as": {"refractive index": "of the electrons alone, at long wavelengths", "birefringence": "of the electrons alone, at long wavelengths; in size"}, "values": {"static permittivity": 9.63, "electronic permittivity": 3.02, "refractive index": 1.74, "birefringence": 0.0533}, "details": {"static permittivity": "a mean over directions, with 10.9 along a, 9.25 across it in the plane of a and b, and 8.72 normal to that of the calculated P-1 cell", "electronic permittivity": "a mean over directions, with 3.07 along a, 2.92 across it in the plane of a and b, and 3.07 normal to that of the calculated P-1 cell", "refractive index": "a mean over directions, with 1.75 along a, 1.71 across it in the plane of a and b, and 1.75 normal to that of the calculated P-1 cell"}, "vCPU_hours": 2.1, "longest_run": "PBE+D3 DFPT Γ-point phonons, permittivity and Born charges with their ground state (22 atoms, 36 k-points, 96-point k-mesh for the field's response in a reduced basis): 7.8 min on 16 vCPUs (AMD EPYC)"}, {"method": "revPBE+D3", "program": "dft", "structure_from": "revPBE+D3", "calculation": "the dielectric response", "qualified_as": {"refractive index": "of the electrons alone, at long wavelengths", "birefringence": "of the electrons alone, at long wavelengths; in size"}, "values": {"static permittivity": 9.76, "electronic permittivity": 3.01, "refractive index": 1.74, "birefringence": 0.0477}, "details": {"static permittivity": "a mean over directions, with 11 along a, 9.51 across it in the plane of a and b, and 8.81 normal to that of the calculated P-1 cell", "electronic permittivity": "a mean over directions, with 3.06 along a, 2.92 across it in the plane of a and b, and 3.06 normal to that of the calculated P-1 cell", "refractive index": "a mean over directions, with 1.75 along a, 1.71 across it in the plane of a and b, and 1.75 normal to that of the calculated P-1 cell"}, "vCPU_hours": 0.23, "longest_run": "revPBE+D3 DFPT Γ-point phonons, permittivity and Born charges with their ground state (22 atoms, 36 k-points, further k-points of its own for the field's response): 51 s on 16 vCPUs (Intel Xeon)"}], "meta-GGAs": [{"method": "r²SCAN", "program": "dft", "structure_from": "r²SCAN", "calculation": "the dielectric response", "qualified_as": {"refractive index": "of the electrons alone, at long wavelengths", "birefringence": "of the electrons alone, at long wavelengths; in size"}, "values": {"static permittivity": 8.77, "electronic permittivity": 2.84, "refractive index": 1.69, "birefringence": 0.0469}, "details": {"static permittivity": "a mean over directions, with 9.82 along a, 8.43 across it in the plane of a and b, and 8.06 normal to that of the calculated P-1 cell", "electronic permittivity": "a mean over directions, with 2.89 along a, 2.76 across it in the plane of a and b, and 2.89 normal to that of the calculated P-1 cell", "refractive index": "a mean over directions, with 1.7 along a, 1.66 across it in the plane of a and b, and 1.7 normal to that of the calculated P-1 cell"}, "vCPU_hours": 0.22, "longest_run": "r²SCAN DFPT Γ-point phonons, permittivity and Born charges with their ground state (22 atoms, 36 k-points, further k-points of its own for the field's response): 50 s on 16 vCPUs (AMD EPYC)"}, {"method": "r²SCAN", "program": "dft", "structure_from": "r²SCAN+rVV10", "calculation": "the dielectric response", "qualified_as": {"refractive index": "of the electrons alone, at long wavelengths", "birefringence": "of the electrons alone, at long wavelengths; in size"}, "values": {"electronic permittivity": 2.88, "refractive index": 1.7, "birefringence": 0.0421}, "details": {"electronic permittivity": "a mean over directions, with 2.92 along a, 2.8 across it in the plane of a and b, and 2.92 normal to that of the calculated P-1 cell", "refractive index": "a mean over directions, with 1.71 along a, 1.67 across it in the plane of a and b, and 1.71 normal to that of the calculated P-1 cell"}, "vCPU_hours": 1.0, "longest_run": "r²SCAN+rVV10 finite-difference Γ-point phonons with their ground state (22 atoms, 36 k-points): 3.2 min on 16 vCPUs (AMD EPYC)", "time_is_shared_with": ["r²SCAN+rVV10"]}, {"method": "r²SCAN", "program": "dft", "structure_from": "r²SCAN+D4", "calculation": "the dielectric response", "qualified_as": {"refractive index": "of the electrons alone, at long wavelengths", "birefringence": "of the electrons alone, at long wavelengths; in size"}, "values": {"electronic permittivity": 2.87, "refractive index": 1.69, "birefringence": 0.0437}, "details": {"electronic permittivity": "a mean over directions, with 2.91 along a, 2.78 across it in the plane of a and b, and 2.91 normal to that of the calculated P-1 cell", "refractive index": "a mean over directions, with 1.7 along a, 1.67 across it in the plane of a and b, and 1.71 normal to that of the calculated P-1 cell"}, "vCPU_hours": 1.8, "longest_run": "r²SCAN+D4 finite-difference Γ-point phonons with their ground state (22 atoms, 36 k-points): 6.7 min on 16 vCPUs (AMD EPYC)", "time_is_shared_with": ["r²SCAN+D4"]}, {"method": "r²SCAN+D3", "program": "dft", "structure_from": "r²SCAN+D3", "calculation": "the dielectric response", "qualified_as": {"refractive index": "of the electrons alone, at long wavelengths", "birefringence": "of the electrons alone, at long wavelengths; in size"}, "values": {"static permittivity": 8.63, "electronic permittivity": 2.87, "refractive index": 1.69, "birefringence": 0.0433}, "details": {"static permittivity": "a mean over directions, with 9.61 along a, 8.39 across it in the plane of a and b, and 7.9 normal to that of the calculated P-1 cell", "electronic permittivity": "a mean over directions, with 2.91 along a, 2.79 across it in the plane of a and b, and 2.92 normal to that of the calculated P-1 cell", "refractive index": "a mean over directions, with 1.71 along a, 1.67 across it in the plane of a and b, and 1.71 normal to that of the calculated P-1 cell"}, "vCPU_hours": 0.34, "longest_run": "r²SCAN+D3 DFPT Γ-point phonons, permittivity and Born charges with their ground state (22 atoms, 36 k-points, further k-points of its own for the field's response): 76 s on 16 vCPUs (AMD EPYC)"}, {"method": "r²SCAN+D4", "program": "dft", "structure_from": "r²SCAN+D4", "calculation": "the dielectric response", "values": {"static permittivity": 8.67}, "details": {"static permittivity": "a mean over directions, with 9.67 along a, 8.41 across it in the plane of a and b, and 7.94 normal to that of the calculated P-1 cell"}, "vCPU_hours": 1.8, "longest_run": "r²SCAN+D4 finite-difference Γ-point phonons with their ground state (22 atoms, 36 k-points): 6.7 min on 16 vCPUs (AMD EPYC)", "time_is_shared_with": ["r²SCAN"]}, {"method": "r²SCAN+rVV10", "program": "dft", "structure_from": "r²SCAN+rVV10", "calculation": "the dielectric response", "values": {"static permittivity": 8.61}, "details": {"static permittivity": "a mean over directions, with 9.55 along a, 8.41 across it in the plane of a and b, and 7.85 normal to that of the calculated P-1 cell"}, "vCPU_hours": 1.0, "longest_run": "r²SCAN+rVV10 finite-difference Γ-point phonons with their ground state (22 atoms, 36 k-points): 3.2 min on 16 vCPUs (AMD EPYC)", "time_is_shared_with": ["r²SCAN"]}], "hybrid functionals": [{"method": "B3LYP", "program": "dft", "structure_from": "B3LYP", "calculation": "the dielectric response", "qualified_as": {"refractive index": "of the electrons alone, at long wavelengths", "birefringence": "of the electrons alone, at long wavelengths; in size"}, "values": {"static permittivity": 9.14, "electronic permittivity": 2.66, "refractive index": 1.63, "birefringence": 0.052}, "details": {"static permittivity": "a mean over directions, with 10.3 along a, 8.92 across it in the plane of a and b, and 8.19 normal to that of the calculated P-1 cell", "electronic permittivity": "a mean over directions, with 2.7 along a, 2.58 across it in the plane of a and b, and 2.71 normal to that of the calculated P-1 cell", "refractive index": "a mean over directions, with 1.64 along a, 1.61 across it in the plane of a and b, and 1.65 normal to that of the calculated P-1 cell"}, "vCPU_hours": 15, "longest_run": "B3LYP DFPT Γ-point phonons with their ground state (22 atoms, 18 k-points): 47 min on 16 vCPUs (AMD EPYC)"}, {"method": "HSE06", "program": "dft", "structure_from": "HSE06", "calculation": "the dielectric response", "qualified_as": {"refractive index": "of the electrons alone, at long wavelengths", "birefringence": "of the electrons alone, at long wavelengths; in size"}, "values": {"static permittivity": 9.1, "electronic permittivity": 2.71, "refractive index": 1.65, "birefringence": 0.0519}, "details": {"static permittivity": "a mean over directions, with 10.2 along a, 8.71 across it in the plane of a and b, and 8.36 normal to that of the calculated P-1 cell", "electronic permittivity": "a mean over directions, with 2.75 along a, 2.62 across it in the plane of a and b, and 2.76 normal to that of the calculated P-1 cell", "refractive index": "a mean over directions, with 1.66 along a, 1.62 across it in the plane of a and b, and 1.66 normal to that of the calculated P-1 cell"}, "vCPU_hours": 4.2, "longest_run": "HSE06 DFPT Γ-point phonons with their ground state (22 atoms, 18 k-points): 11 min on 16 vCPUs (AMD EPYC)"}, {"method": "HSE06+D3", "program": "dft", "structure_from": "HSE06+D3", "calculation": "the dielectric response", "qualified_as": {"refractive index": "of the electrons alone, at long wavelengths", "birefringence": "of the electrons alone, at long wavelengths; in size"}, "values": {"static permittivity": 8.66, "electronic permittivity": 2.79, "refractive index": 1.67, "birefringence": 0.0419}, "details": {"static permittivity": "a mean over directions, with 9.69 along a, 8.41 across it in the plane of a and b, and 7.88 normal to that of the calculated P-1 cell", "electronic permittivity": "a mean over directions, with 2.82 along a, 2.71 across it in the plane of a and b, and 2.83 normal to that of the calculated P-1 cell", "refractive index": "a mean over directions, with 1.68 along a, 1.65 across it in the plane of a and b, and 1.68 normal to that of the calculated P-1 cell"}, "vCPU_hours": 6.6, "longest_run": "HSE06+D3 DFPT Γ-point phonons with their ground state (22 atoms, 18 k-points): 16 min on 16 vCPUs (AMD EPYC)"}, {"method": "HSEsol", "program": "dft", "structure_from": "HSEsol", "calculation": "the dielectric response", "qualified_as": {"refractive index": "of the electrons alone, at long wavelengths", "birefringence": "of the electrons alone, at long wavelengths; in size"}, "values": {"static permittivity": 8.66, "electronic permittivity": 2.78, "refractive index": 1.67, "birefringence": 0.0476}, "details": {"static permittivity": "a mean over directions, with 9.73 along a, 8.29 across it in the plane of a and b, and 7.97 normal to that of the calculated P-1 cell", "electronic permittivity": "a mean over directions, with 2.82 along a, 2.7 across it in the plane of a and b, and 2.83 normal to that of the calculated P-1 cell", "refractive index": "a mean over directions, with 1.68 along a, 1.64 across it in the plane of a and b, and 1.68 normal to that of the calculated P-1 cell"}, "vCPU_hours": 13, "longest_run": "HSEsol DFPT Γ-point phonons with their ground state (22 atoms, 18 k-points): 40 min on 16 vCPUs (AMD EPYC)"}, {"method": "PBE0", "program": "dft", "structure_from": "PBE0", "calculation": "the dielectric response", "qualified_as": {"refractive index": "of the electrons alone, at long wavelengths", "birefringence": "of the electrons alone, at long wavelengths; in size"}, "values": {"static permittivity": 9.01, "electronic permittivity": 2.71, "refractive index": 1.65, "birefringence": 0.0509}, "details": {"static permittivity": "a mean over directions, with 10.1 along a, 8.62 across it in the plane of a and b, and 8.28 normal to that of the calculated P-1 cell", "electronic permittivity": "a mean over directions, with 2.75 along a, 2.62 across it in the plane of a and b, and 2.76 normal to that of the calculated P-1 cell", "refractive index": "a mean over directions, with 1.66 along a, 1.62 across it in the plane of a and b, and 1.66 normal to that of the calculated P-1 cell"}, "vCPU_hours": 25, "longest_run": "PBE0 DFPT Γ-point phonons with their ground state (22 atoms, 18 k-points): 85 min on 16 vCPUs (AMD EPYC)"}, {"method": "r²SCAN0", "program": "dft", "structure_from": "r²SCAN0", "calculation": "the dielectric response", "qualified_as": {"refractive index": "of the electrons alone, at long wavelengths", "birefringence": "of the electrons alone, at long wavelengths; in size"}, "values": {"static permittivity": 8.25, "electronic permittivity": 2.68, "refractive index": 1.64, "birefringence": 0.041}, "details": {"static permittivity": "a mean over directions, with 9.19 along a, 7.94 across it in the plane of a and b, and 7.62 normal to that of the calculated P-1 cell", "electronic permittivity": "a mean over directions, with 2.71 along a, 2.6 across it in the plane of a and b, and 2.72 normal to that of the calculated P-1 cell", "refractive index": "a mean over directions, with 1.65 along a, 1.61 across it in the plane of a and b, and 1.65 normal to that of the calculated P-1 cell"}, "vCPU_hours": 30, "longest_run": "r²SCAN0 DFPT Γ-point phonons with their ground state (22 atoms, 18 k-points): 1.8 h on 16 vCPUs (Intel Xeon)"}, {"method": "r²SCANh", "program": "dft", "structure_from": "r²SCANh", "calculation": "the dielectric response", "qualified_as": {"refractive index": "of the electrons alone, at long wavelengths", "birefringence": "of the electrons alone, at long wavelengths; in size"}, "values": {"static permittivity": 8.54, "electronic permittivity": 2.76, "refractive index": 1.66, "birefringence": 0.0453}, "details": {"static permittivity": "a mean over directions, with 9.55 along a, 8.2 across it in the plane of a and b, and 7.87 normal to that of the calculated P-1 cell", "electronic permittivity": "a mean over directions, with 2.8 along a, 2.68 across it in the plane of a and b, and 2.81 normal to that of the calculated P-1 cell", "refractive index": "a mean over directions, with 1.67 along a, 1.64 across it in the plane of a and b, and 1.68 normal to that of the calculated P-1 cell"}, "vCPU_hours": 19, "longest_run": "r²SCANh DFPT Γ-point phonons with their ground state (22 atoms, 18 k-points): 60 min on 16 vCPUs (Intel Xeon)"}]}}